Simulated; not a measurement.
{"formula": "Sc3PtZn", "space_group": "Cmcm", "property": "magnetic ground state among collinear orders", "method": {"name": "r²SCAN", "program": "dft", "known_error": "On metals with no moment on V to Ni or in an f shell in our tests, it told rightly whether a magnet has a net moment or is an antiferromagnet in 4 of 7, gave moments to 7 of 18 that have no magnetic order, and made weak magnets' moments several times too large. Its competing phases and elements may have used any of our builds. Put on one zero, their energies agreed within 0.13 meV per atom in nine of ten, but about one magnetic run in fifty ended in another state."}, "notes": ["The moments are spins alone, and a site's is that within a sphere whose radius is about 0.4 of its atom's shortest bond.", "A label such as Sc1 counts that element's sites, in the structure's order.", "The values with spin–orbit coupling rest on a further run, with no atom moved and the spins started along c. All the others leave it out.", "r²SCAN can give a metal moments that are too large, or that the real one lacks, and can choose the wrong order."], "caution": "Some of these results are doubtful; see the notes after them.", "structure": {"cell": {"a": 4.677, "b": 17.65, "c": 4.678}, "sites": [["Sc", "4c", 0, 0.0634, 0.25], ["Sc", "4c", 0, 0.2498, 0.25], ["Sc", "4c", 0, 0.4354, 0.25], ["Pt", "4c", 0, 0.6593, 0.25], ["Zn", "4c", 0, 0.8465, 0.25]], "relaxed_in": "r²SCAN", "starting_structure": "a calculated one from the Alexandria database"}, "values": {"magnetic_order": "antiferromagnetic", "kind_of_order_is_decided_in_this_method": false, "net_moment_μB_per_formula_unit": 0.0, "site_moments_μB": {"Sc1": [0.34, -0.34], "Sc3": [0.34, -0.34], "Pt": [0.04, -0.04]}, "with_spin_orbit": {"sizes_of_spin_moments_μB": {"Sc": {"from": 0.01, "to": 0.34}}}, "without_it_on_the_same_k_points": {"sizes_of_spin_moments_μB": {"Sc": {"from": 0.0, "to": 0.35}}}, "list_of_orders": [{"order": "the ground state's order (spins opposed in none of the Sc1–Sc1 pairs at 3.24 Å, none at 4.69 Å, none of the Sc3–Sc3 pairs at 4.69 Å and all of the Sc1–Sc3 pairs at 6.54 Å)", "energy_meV_per_magnetic_atom": -1.4}, {"order": "parallel spins", "energy_meV_per_magnetic_atom": 0}, {"order": "spins opposed in half of the Sc3–Sc3 pairs at 4.69 Å (0.4 μB on only half of the Sc)", "energy_meV_per_magnetic_atom": 12.1}]}, "ground_state": {"method": "r²SCAN", "program": "dft", "energy_above_hull_meV_per_atom": 88}, "notes_on_the_results": {"notes": ["By their coarse meshes of k-points, the list's energies can be several meV off.", "The magnetic order is undecided, since the lowest states are too close to rank with confidence. One of them has a net moment of 1.3 μB per formula unit, and the values are for another. Spins are parallel out to 5.71 Å, and opposed in all of the Sc1–Sc3 pairs at 6.56 Å and in none of the Sc1–Sc1 pairs at 6.62 Å. The spins form (010) layers 2.3 to 6.6 Å apart, two up and two down.", "This is the lowest state found from 22 collinear starts. The list's distances and energies, per magnetic atom, are from rougher runs with fewer k-points, on the structure relaxed from parallel spins. With the two compared states relaxed and with the full k-points, this state lies 1.6 meV per magnetic atom below parallel spins. The list leaves out further states, from +13.0 up. The atoms that count as magnetic here are 2/3 of the Sc."]}}